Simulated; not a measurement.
{"formula": "La2OS2", "space_group": "P2_1/c", "property": "electric field gradients and quadrupole couplings", "method": {"name": "r²SCAN", "program": "dft", "known_error": "In our tests on 74 crystals, 83 quadrupole couplings of various elements lay typically 10% from the measured ones, and within 25% four times in five, though small ones can be far off."}, "notes": ["The gradients are for atoms at rest. Vzz is the tensor's principal value of largest size. A coupling is the size of eQVzz/h, for the isotope's tabulated quadrupole moment Q (Stone, IAEA, INDC(NDS)-0833, 2021). A site's number counts its element's sites in the structure's order.", "The remaining notes are on the crystal's structure and ground state.", "The gap in r²SCAN is typically 20 to 30% too narrow, by our tests."], "caution": "Some of these results are doubtful; see the notes after them.", "values": {"sites": {"La1": {"Vzz_1e21_V_per_m2": -17.0, "asymmetry": 0.6, "Vzz_axis": "at 22° to its shortest bond (to O)", "isotope": "139La", "quadrupole_coupling_size_MHz": 84.8, "highest_NQR_line_MHz": 17.5}, "La2": {"Vzz_1e21_V_per_m2": -11.8, "asymmetry": 0.17, "Vzz_axis": "at 23° to its shortest bond (to O)", "isotope": "139La", "quadrupole_coupling_size_MHz": 58.7, "highest_NQR_line_MHz": 12.5}, "O": {"Vzz_1e21_V_per_m2": -0.72, "asymmetry": 0.33, "isotope": "17O", "quadrupole_coupling_size_MHz": 0.448, "highest_NQR_line_MHz": 0.132}, "S1": {"Vzz_1e21_V_per_m2": 1.09, "asymmetry": 0.69, "isotope": "33S", "quadrupole_coupling_size_MHz": 1.82, "highest_NQR_line_MHz": 0.981}, "S2": {"Vzz_1e21_V_per_m2": -2.01, "asymmetry": 0.86, "isotope": "33S", "quadrupole_coupling_size_MHz": 3.38, "highest_NQR_line_MHz": 1.89}}}, "structure": {"cell": {"a": 8.712, "b": 7.338, "c": 7.202, "beta": 98.09}, "sites": [["La", "4e", 0.083, 0.1306, 0.3098], ["La", "4e", 0.3606, 0.5558, 0.2474], ["O", "4e", 0.117, 0.0876, 0.65], ["S", "4e", 0.1717, 0.6522, 0.554], ["S", "4e", 0.421, 0.2269, 0.4731]], "relaxed_in": "r²SCAN", "starting_structure": "a calculated one from the Materials Project"}, "ground_state": {"method": "r²SCAN", "program": "dft", "energy_above_hull_meV_per_atom": 0, "magnetic_order": "none"}, "notes_on_the_results": {"notes": ["Where the asymmetry is near 1, Vzz's sign and axis say little.", "The remaining notes are on the crystal's structure and ground state.", "Learned potentials relaxed some other structures of this formula and put them higher, and DFT didn't calculate them, so one may still be lower."]}, "run_times": {"this_property": ["r²SCAN single point with electric field gradients (20 atoms, 80 k-points): 10 s on 16 vCPUs (AMD EPYC)."]}}